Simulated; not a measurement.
{"formula": "Ba2BiRhO6", "space_group": "Fm-3m", "property": "plasma frequency and Fermi velocity", "method": {"name": "r²SCAN", "program": "The DFT code and BoltzTraP2 26.3.1", "known_error": "In our tests on 28 metals, its plasma frequencies missed the measured ones by 13% in the median and were mostly too high, most of all in the magnets Fe and FeSn, at 1.7 and 2.6 times the measured."}, "notes": ["BoltzTraP2 interpolated the bands from 328 irreducible k-points. The sums over the Fermi surface are at 300 K, without spin–orbit coupling. The plasma frequency is Drude's, unscreened. All electrons are taken to have one mean free path λ, which isn't calculated. Correlations that make electrons heavier are left out.", "These are the figures of the magnetic order that is given, and can change much with that order.", "The remaining notes are on the crystal's structure and ground state.", "Without a U, r²SCAN can turn an insulating oxide or halide with moments into a metal.", "The magnetic orders were compared without spin–orbit coupling, which is strong on Rh, and can change which is lowest.", "r²SCAN can give a metal moments that are too large, or that the real one lacks, and can choose the wrong order."], "values": {"plasma_frequency_eV": 1.6, "rms_fermi_velocity_1e5_m_per_s": 1.73, "resistivity_times_mean_free_path_1e-16_ohm_m2": 44.8, "spin_polarisation_of_current_percent": -4}, "structure": {"cell": {"a": 8.45}, "sites": [["Ba", "8c", 0.25, 0.25, 0.25], ["Bi", "4a", 0, 0, 0], ["Rh", "4b", 0.5, 0.5, 0.5], ["O", "24e", 0.2665, 0, 0]], "relaxed_in": "r²SCAN", "starting_structure": "a calculated one from the Open Quantum Materials Database"}, "ground_state": {"method": "r²SCAN", "program": "dft", "energy_above_hull_meV_per_atom": 65, "magnetic_order": "ferromagnetic"}, "notes_on_the_results": {"notes": ["The mean plasma frequency is 1.11 eV for the majority spin and 1.15 eV for the minority spin, which add in squares. In these sums the two spins have 0.02 and 0.48 states per eV and atom, with root-mean-square velocities of 6.01 and 1.27 × 10⁵ m/s. With one relaxation time, the current's spin polarisation is 4%, in favour of the minority spin."]}, "run_times": {"this_property": ["r²SCAN single point with band energies, 7 runs (10 atoms, 1,024 k-points, spin-polarised): from 9 s (bands at 29 k-points) to 27 s (bands at 320 k-points) on 16 vCPUs, summing to 2.1 min.", "BoltzTraP2, band interpolation and Boltzmann transport, 4 runs (10 atoms, 5 bands): from 10 s (29 irreducible k-points) to 13 s (328 irreducible k-points) on 4 vCPUs (AMD EPYC), summing to 44 s.", "Together these used 36 vCPU-minutes."]}}